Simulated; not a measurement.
{"formula": "(NH4)2NaAlF6", "space_group": "Fm-3m", "property": "electric field gradients and quadrupole couplings", "method": {"name": "r²SCAN", "program": "dft", "known_error": "In our tests on 74 crystals, 83 quadrupole couplings of various elements lay typically 10% from the measured ones, and within 25% four times in five, though small ones can be far off."}, "notes": ["The gradients are for atoms at rest. Vzz is the tensor's principal value of largest size. A coupling is the size of eQVzz/h, for the isotope's tabulated quadrupole moment Q (Stone, IAEA, INDC(NDS)-0833, 2021).", "Our tests had no ²H, and no ¹⁴N in a molecule. Where water or a CH₃, NH₃ or NH₄ group turns, a measured coupling is an average, and can be far smaller.", "The remaining notes are on the crystal's structure and ground state.", "The gap in r²SCAN is typically 20 to 30% too narrow, by our tests."], "values": {"sites": {"Na": {"Vzz_1e21_V_per_m2": 0.0}, "Al": {"Vzz_1e21_V_per_m2": 0.0}, "N": {"Vzz_1e21_V_per_m2": 0.0}, "H": {"Vzz_1e21_V_per_m2": 3.22, "asymmetry": 0.0, "Vzz_axis": "along ⟨111⟩ (towards a neighbouring N)", "isotope": "2H", "quadrupole_coupling_size_MHz": 0.223, "highest_NQR_line_MHz": 0.167}, "F": {"Vzz_1e21_V_per_m2": 6.05, "asymmetry": 0.0}}}, "structure": {"cell": {"a": 8.364}, "sites": [["Na", "4a", 0, 0, 0], ["Al", "4b", 0.5, 0.5, 0.5], ["N", "8c", 0.25, 0.25, 0.25], ["H", "32f", 0.3204, 0.3204, 0.3204], ["F", "24e", 0.2832, 0, 0]], "relaxed_in": "r²SCAN", "starting_structure": "a measured one from the Crystallography Open Database"}, "ground_state": {"method": "r²SCAN", "program": "dft", "energy_above_hull_meV_per_atom": 0, "magnetic_order": "none"}, "notes_on_the_results": {"notes": ["Among the atoms of H, Vzz lies along 4 different directions."]}, "run_times": {"this_property": ["r²SCAN single point with electric field gradients (18 atoms, 7×7×7 k-mesh): 6 s on 4 vCPUs (AMD EPYC)."]}}